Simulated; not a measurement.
{"formula": "C15H10F2O", "space_group": "P-1", "property": "refractive index and optical absorption", "method": {"name": "r²SCAN+rVV10 by independent particles, moved to HSE06's gap, without excitons, local fields, phonons or spin–orbit coupling", "program": "dft", "known_error": "In our tests on three crystals of molecules or rare-gas atoms the refractive index was 6 to 9% too high, partly because their relaxed cells are denser than the measured ones."}, "notes": ["Local fields, which are strong in a molecule or a molecular ion, would lower the index most along its bonds, and can halve the birefringence, though they hardly changed a carbonate's.", "The onsets rest on HSE06's gap, which is too narrow in such crystals, and leave out excitons, which lower a real edge and so take back much of that error, or reverse it. In our two tests, that gap lay 0.3 and 0.4 eV above the measured edge of absorption.", "Coordinates of k are in the reciprocal axes of the conventional cell.", "The remaining notes are on the crystal's structure and ground state.", "In a crystal of molecules, the gap in r²SCAN+rVV10 was typically 35 to 45% narrower than by G₀W₀ in our tests."], "structure": {"cell": {"a": 5.989, "b": 7.012, "c": 13.17, "alpha": 95.93, "beta": 93.88, "gamma": 99.87}, "sites": [["C", "2i", 0.0132, 0.3168, 0.3014], ["C", "2i", 0.0401, 0.7341, 0.6017], ["C", "2i", 0.0532, 0.1871, 0.8981], ["C", "2i", 0.0736, 0.2135, 0.7959], ["C", "2i", 0.1232, 0.2575, 0.5765], ["C", "2i", 0.1407, 0.3065, 0.4809], ["C", "2i", 0.1551, 0.7231, 0.7786], ["C", "2i", 0.2452, 0.2218, 0.9673], ["C", "2i", 0.2629, 0.8223, 0.588], ["C", "2i", 0.2872, 0.2757, 0.7618], ["C", "2i", 0.3205, 0.307, 0.6531], ["C", "2i", 0.3758, 0.8113, 0.7683], ["C", "2i", 0.4218, 0.8593, 0.6714], ["C", "2i", 0.459, 0.2838, 0.9343], ["C", "2i", 0.4793, 0.3113, 0.8324], ["H", "2i", 0.0362, 0.8178, 0.4015], ["H", "2i", 0.0784, 0.8129, 0.2564], ["H", "2i", 0.1133, 0.8587, 0.0757], ["H", "2i", 0.1835, 0.3891, 0.2906], ["H", "2i", 0.2265, 0.2047, 0.0473], ["H", "2i", 0.3033, 0.3849, 0.4628], ["H", "2i", 0.3135, 0.8604, 0.5143], ["H", "2i", 0.3558, 0.6392, 0.1943], ["H", "2i", 0.3915, 0.6857, 0.0115], ["H", "2i", 0.5042, 0.8448, 0.8324], ["O", "2i", 0.4883, 0.6277, 0.3707], ["F", "2i", 0.1025, 0.6746, 0.8717], ["F", "2i", 0.3661, 0.0496, 0.3408]], "relaxed_in": "r²SCAN+rVV10", "starting_structure": "a measured one from the Crystallography Open Database"}, "values": {"refractive_index_at_long_wavelengths": 1.88, "electronic_permittivity": 3.52, "refractive_index_at_589_nm": 1.99, "refractive_index_at_589_nm_by_polarisation": {"at 20° from b": 1.53, "at 32° from a": 1.99, "at 24° from c": 2.37}, "birefringence_at_long_wavelengths": 0.657, "birefringence_at_589_nm": 0.846, "abbe_number": 8.4, "onset_of_direct_absorption_at_1_per_μm_eV": 3.29, "onset_above_band_gap_eV": 0.48, "onset_of_direct_absorption_at_10_per_μm_eV": 3.35, "direct_absorption_at_589_nm_per_μm": 0, "efficiency_of_an_ideal_solar_cell_0.5_μm_thick_by_direct_absorption_percent": 2.7}, "ground_state": {"method": "r²SCAN+rVV10", "program": "dft", "energy_above_hull_meV_per_atom": 247, "magnetic_order": "none"}, "notes_on_the_results": {"notes": ["Every transition is moved up by 0.68 eV, which makes the least direct gap 2.85 eV, as in HSE06. The band gap in HSE06 is 2.81 eV, and without phonons nothing is absorbed between the two.", "The transition across r²SCAN+rVV10's least direct gap, at the zone-boundary point k = (0, 0, 0.5), is forbidden or nearly so: its Kane energy 2|p|²/m is under 0.01 eV. The first transition at that point whose mean Kane energy is 1 eV or more lies 0.51 eV higher.", "Direct absorption that is under 1 per μm, but can still matter in a thick piece, begins at the least direct gap of 2.85 eV.", "Some polarisation reaches 1 per μm at 3.23 eV, and at 3.49 eV all of them do, a spread of 0.27 eV. The first polarisation lies at 16° from c and the last at 43° from a, 78° apart.", "Up to 10 eV, the mean ε₂, smoothed by 0.1 eV, has 5 peaks, of which the lowest in energy and the most prominent are 5.7 at 3.5 eV, 3.3 at 4.0 eV, 4.0 at 6.2 eV and 1.4 at 7.3 eV.", "Sunlight (AM1.5G) offers 3.0 mA/cm² above the band gap of 2.81 eV, of which a film 500 nm thick on a mirror, with no reflection at its front, absorbs 1.2. With only the radiative loss of a perfect absorber with that gap, a film's efficiency would be 2.7%.", "The remaining notes are on the crystal's structure and ground state.", "Its volume ends 11% smaller and its cell's b ends 7% shorter than in the measured structure from which it began. The calculation leaves out thermal and zero-point expansion."]}, "run_times": {"this_property": ["HSE06 single point with band energies (56 atoms, 24 k-points, bands at 4 k-points): 33 s on 32 vCPUs (AMD EPYC).", "r²SCAN+rVV10 single point with independent-particle optics (56 atoms, 32 k-points, 223 bands, k·p interpolation between the k-points): 43 s on 16 vCPUs (AMD EPYC).", "r²SCAN+rVV10 single point with independent-particle optics (56 atoms, 32 k-points, 1 k-point for the optics, 72 empty bands): 24 s on 16 vCPUs (AMD EPYC).", "Together these used 35 vCPU-minutes."]}}